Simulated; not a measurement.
{"film": "fluorosilicate glass (SiOF) with 7% F", "guest": "Sr", "charge": "+2", "method": "Plane-wave PAW DFT in our DFT code, at Γ, in fixed periodic cells with one added atom of the guest. Many starts were proposed by a learned potential, and r²SCAN found every structure here, with a cutoff of 330 eV, coarse grids and a held total spin. Energies are single points at those structures, with a free spin and the program's search for lower electronic states, in r²SCAN, r²SCAN+rVV10 and PBEsol at 570 eV, and in HSE06 and DD-PBE0 at 510 eV. (The cutoffs are smooth, and the program's warnings quote their upper ends, 10% higher.) Another method may prefer another site, spin or path than r²SCAN's. DD-PBE0 is PBE0 with 1/ε∞ of exact exchange, here 0.48. A full shell with a wide gap was tested for a magnetic state only in r²SCAN. There is no spin–orbit coupling, and no thermal or zero-point term. A cell's highest filled and lowest empty Kohn–Sham levels are given where they lie at the guest, shifted for its images, which can put them outside the gap.", "cells": "The film is modelled by 5 periodic cells, with no surface, which were chosen from 12 for a low energy and a wide gap. Each was built from chosen groups, with no dangling bond, by Wooten, Winer and Weaire's bond switching on our own rough springs, at a chosen 2.1 g/cm³, so its chemistry is assumed, and a deposited film has more defects. The learned potential PET-MAD-S 1.6 then relaxed each, with or without a brief anneal, and kept whichever of 50 or more local disturbances lowered it, and r²SCAN+rVV10 relaxed it to zero stress. This record uses 3 of them.", "check_against_measurements": "This film and charge haven't been checked. In the method's main check, which it missed, singly charged ions' barriers in SiO₂ and As₂Se₃ were about a quarter too low. Six looser comparisons were from 56% too low to 31% too high, and four disputed or doubtful measurements were missed by factors of 2 to 9.", "known_errors": "Cells' barriers scatter by a median 21% of their mean. A missed chain leaves a barrier too high, and a missed site too low. Searched twice as hard from another seed, 11 barriers under 2.8 eV moved by a mean of 7% (37% at worst). Higher ones are usually too high: 11 moved by a mean of 12% (39% at worst), mostly downwards. The RPA, at r²SCAN's structures, differed from 113 full shells' barriers by a mean of 4%, and VASP's r²SCAN from 14 barriers by 1%. In cells four times as large, 9 barriers at charge +1 moved by a mean of 1.4%, and 3 other saddles weren't found again. Real films have rarer and deeper traps, and other defects, than a few small cells do.", "film_alone": {"atoms_in_a_cell": {"Si": 36, "F": 8, "O": 68}, "density_g_per_cm3": 2.2, "r²SCAN_permittivity_at_Γ_as_a_median_of_three_cells": {"static": 3.58, "optical": 2.07}, "gap_at_Γ_eV": {"r²SCAN": 6.57, "r²SCAN+rVV10": 6.45, "PBEsol": 5.86, "HSE06": 7.68, "DD-PBE0": 10.86}}, "definitions": "A cell's barrier is the highest top on the lowest chain of hops found that takes the guest from its lowest site to a site at least 10 Å away, and counts from the lowest site. The search, in r²SCAN, pulled the guest from the low sites in many directions, ran elastic bands between some of them, converged the saddles that mattered, and relaxed to both sides of each. The other methods were run only at the first site and r²SCAN's one or two highest tops, so they can miss their own highest. It's that atom's own barrier, with no field and no other defect. The charge is the whole cell's, and the barrier has no correction for its images. The film's strain energy is that of its atoms as they stand, with the guest taken away, over the untouched film. Its lasting change compares the last site with the first, each emptied and relaxed. Two of the film's atoms count as bonded up to 0.33 Å over their covalent radii's sum, unless both are Si, Ge, B or P and they share two or more N, O or C neighbours. A bond is listed as broken or made only if their distance also changes by over 0.5 Å, and a metal's contacts with metals, Si or Ge aren't listed.", "this_charge's_mean_energy_over_the_stablest_at_mid-gap_eV": {"r²SCAN": 0.0, "HSE06": 0.0}, "mean_barrier_eV": {"r²SCAN": 0.94, "r²SCAN+rVV10": 0.96, "PBEsol": 0.87, "HSE06": 0.89, "DD-PBE0": 0.92}, "methods_spread_percent_of_r²SCAN's": 10, "methods_agree_on_the_cells'_order": false, "rates": {"about": "log₁₀ of the rate a second of such a move, from each method's mean barrier, with an assumed prefactor of 10¹³ a second, no field, and the film and the charge unchanged. An error of 0.2 eV is 1.5 powers of ten at 400 °C.", "100 °C": {"r²SCAN": 0.3, "r²SCAN+rVV10": 0.0, "PBEsol": 1.2, "HSE06": 1.0, "DD-PBE0": 0.6, "r²SCAN's_slowest_and_fastest_cells": [-3.1, 3.9]}, "400 °C": {"r²SCAN": 6.0, "r²SCAN+rVV10": 5.8, "PBEsol": 6.5, "HSE06": 6.3, "DD-PBE0": 6.1, "r²SCAN's_slowest_and_fastest_cells": [4.1, 8.0]}}, "by_cell": {"cell 1": {"search": "207 pulls and 8 bands met 17 sites and 5 converged saddles, in 4,328 force calls, of which the last 3,637 gained little or nothing.", "barrier_eV": {"r²SCAN": 0.96, "r²SCAN+rVV10": 0.96, "PBEsol": 0.9, "HSE06": 0.94, "DD-PBE0": 1.09}, "r²SCAN": {"lowest_site": {"film's_bonds_changed": "none", "neighbours_Å": "F 2.46, F 2.50, O 2.52, O 2.64, O 2.95, O 2.95, O 3.16", "guest's_Bader_charge_e": 1.78, "cell's_moment_μB": 0, "film's_strain_energy_eV": 1.24, "atoms_within_3.6_Å_of_the_guest_xyz": "F 0.20 -0.45 2.41; F 0.98 0.98 -2.09; O -2.51 0.28 -0.02; O 0.11 -2.64 0.10; O 2.11 -1.71 -1.14; O -1.55 2.07 1.42; O 0.89 2.69 1.40; Si 1.73 -2.90 -0.08; Si -3.05 -0.07 -1.54; O -2.19 0.92 -2.48; O -1.95 -2.39 1.58; Si -2.99 1.47 1.03; O -2.56 -1.59 -1.79"}, "highest_top": {"distance_from_the_lowest_site_Å": 4.9, "film's_bonds_changed_since_then": "none", "neighbours_Å": "O 2.60, O 2.67, F 2.81, O 2.83", "guest's_Bader_charge_e": 1.81, "cell's_moment_μB": 0, "film's_strain_energy_eV": 1.38, "atoms_within_3.6_Å_of_the_guest_xyz": "O -2.52 -0.18 0.64; O 1.54 -0.51 2.12; F -0.42 2.21 -1.69; O -1.18 -2.20 1.32; O 1.74 2.01 1.87; O -0.28 0.93 3.12; O 3.20 0.97 0.01; Si 1.34 0.89 2.97; Si -2.58 -1.45 1.74; O 2.61 -2.28 0.66"}, "hops": [{"top_eV": 0.96, "neighbours_at_the_top_Å": "O 2.60, O 2.67, F 2.81, O 2.83", "next_site_eV": 0.06, "neighbours_there_Å": "F 2.45, F 2.53, O 2.58, O 2.72, O 2.78, O 2.83, F 3.02", "guest_moves_Å": 6.5, "film's_largest_move_Å": 0.6, "lesser_sites_passed": 1}, {"top_eV": 0.78, "neighbours_at_the_top_Å": "O 2.52, O 2.57, O 2.65, O 2.66, O 2.88, O 2.97", "next_site_eV": 0.52, "neighbours_there_Å": "O 2.62, O 2.68, F 2.69, O 2.71, O 2.79", "guest_moves_Å": 6.1, "film's_largest_move_Å": 0.4, "lesser_sites_passed": 1}], "film's_bonds_changed_at_the_end": "none", "lasting_change_in_the_film_eV": 0.0}}, "cell 2": {"search": "148 pulls and 8 bands met 24 sites and 8 converged saddles, in 4,041 force calls, of which the last 3,681 gained little or nothing.", "barrier_eV": {"r²SCAN": 1.19, "r²SCAN+rVV10": 1.21, "PBEsol": 1.08, "HSE06": 1.12, "DD-PBE0": 1.02}, "r²SCAN": {"lowest_site": {"film's_bonds_changed": "none", "neighbours_Å": "F 2.60, O 2.62, O 2.67, O 2.69, O 2.72, F 2.73, O 3.06", "guest's_Bader_charge_e": 1.77, "cell's_moment_μB": 0, "film's_strain_energy_eV": 1.25, "atoms_within_3.6_Å_of_the_guest_xyz": "F -2.04 -0.19 1.60; O -0.15 -2.34 1.18; O 0.90 2.42 -0.67; O 1.03 -0.54 2.43; O 1.64 -0.81 -2.01; F -1.38 -2.17 -0.91; O 2.90 0.81 -0.55; O -1.42 2.96 0.24; Si 0.54 -2.10 2.64; Si -0.87 -3.32 0.09; Si 3.13 -0.60 -1.34; Si 2.49 2.29 -1.11; Si 0.08 3.58 0.17"}, "highest_top": {"distance_from_the_lowest_site_Å": 3.4, "film's_bonds_changed_since_then": "none", "neighbours_Å": "F 2.29, O 2.42, O 2.52, O 2.68, O 2.71", "guest's_Bader_charge_e": 1.75, "cell's_moment_μB": 0, "film's_strain_energy_eV": 1.8, "atoms_within_3.6_Å_of_the_guest_xyz": "F 1.62 -0.66 1.48; O -0.45 0.15 -2.37; O -2.46 0.34 0.43; O 1.97 0.55 -1.73; O -1.32 -1.25 2.01; Si -2.44 -0.06 2.02; Si 0.93 0.87 -2.96; F 1.17 -2.95 -1.25; O -1.84 1.20 2.79; Si -1.88 -0.44 -3.01; Si 1.86 -2.04 2.30"}, "hops": [{"top_eV": 1.19, "neighbours_at_the_top_Å": "F 2.29, O 2.42, O 2.52, O 2.68, O 2.71", "next_site_eV": 0.16, "neighbours_there_Å": "F 2.44, F 2.49, O 2.59, O 2.63, O 2.65, O 2.73", "guest_moves_Å": 5.2, "film's_largest_move_Å": 0.6, "lesser_sites_passed": 1}, {"top_eV": 0.72, "neighbours_at_the_top_Å": "F 2.45, O 2.69, O 2.83, O 3.02", "next_site_eV": 0.46, "neighbours_there_Å": "F 2.56, O 2.60, O 2.62, O 2.81, O 2.87, O 2.96", "guest_moves_Å": 3.1, "film's_largest_move_Å": 0.5}, {"top_eV": 0.89, "neighbours_at_the_top_Å": "O 2.69, O 2.80, O 2.96, O 3.03, O 3.08, O 3.11, O 3.17", "next_site_eV": 0.52, "neighbours_there_Å": "O 2.54, O 2.55, O 2.60, O 2.75, O 2.80", "guest_moves_Å": 4.6, "film's_largest_move_Å": 0.6, "lesser_sites_passed": 1}], "film's_bonds_changed_at_the_end": "none", "lasting_change_in_the_film_eV": 0.0}}, "cell 3": {"search": "209 pulls and 16 bands met 31 sites and 6 converged saddles, in 4,656 force calls, until nothing was left to try.", "barrier_eV": {"r²SCAN": 0.67, "r²SCAN+rVV10": 0.7, "PBEsol": 0.63, "HSE06": 0.62, "DD-PBE0": 0.65}, "r²SCAN": {"lowest_site": {"film's_bonds_changed": "none", "neighbours_Å": "O 2.59, O 2.63, O 2.68, O 2.72, O 2.86, O 3.02", "guest's_Bader_charge_e": 1.78, "cell's_moment_μB": 0, "film's_strain_energy_eV": 1.16, "atoms_within_3.6_Å_of_the_guest_xyz": "O 0.42 -1.68 1.93; O 0.36 -0.39 -2.58; O 2.42 0.20 -1.12; O 0.34 2.61 0.70; O -1.45 1.30 2.09; O 1.06 -2.83 -0.20; Si 1.97 0.00 -2.69; O -3.00 0.51 -1.44; Si -0.79 2.79 1.89; Si 1.35 -2.95 1.40; O 1.20 0.29 3.37"}, "highest_top": {"distance_from_the_lowest_site_Å": 7.6, "film's_bonds_changed_since_then": "none", "neighbours_Å": "F 2.39, O 2.61, O 2.62, O 2.66, F 2.67, O 3.11", "guest's_Bader_charge_e": 1.78, "cell's_moment_μB": 0, "lowest_empty_level": {"over_the_film's_valence_edge_eV": 4.0, "share_on_the_guest": 0.32}, "film's_strain_energy_eV": 1.27, "atoms_within_3.6_Å_of_the_guest_xyz": "F 1.34 -1.98 0.13; O 0.30 2.26 -1.27; O -1.80 0.56 1.82; O 2.31 0.71 -1.12; F -2.38 1.09 -0.49; O -1.07 2.81 0.80; Si -2.34 1.83 0.94; Si 1.61 1.79 -2.16; O 0.12 0.28 3.52; Si -0.30 3.54 -0.44"}, "hops": [{"top_eV": 0.66, "neighbours_at_the_top_Å": "F 2.61, O 2.62, O 2.65, O 3.00", "next_site_eV": 0.22, "neighbours_there_Å": "F 2.53, O 2.61, F 2.66, O 2.66, O 2.66, O 3.05", "guest_moves_Å": 6.3, "film's_largest_move_Å": 0.7, "lesser_sites_passed": 2}, {"top_eV": 0.67, "neighbours_at_the_top_Å": "F 2.39, O 2.61, O 2.62, O 2.66, F 2.67, O 3.11", "next_site_eV": 0.26, "neighbours_there_Å": "F 2.43, O 2.55, F 2.65, O 2.70, O 2.77, O 2.89", "guest_moves_Å": 3.9, "film's_largest_move_Å": 0.8, "lesser_sites_passed": 1}, {"top_eV": 0.38, "neighbours_at_the_top_Å": "F 2.47, F 2.56, O 2.60, O 2.75, O 2.92", "next_site_eV": 0.2, "neighbours_there_Å": "F 2.58, O 2.64, F 2.69, O 2.71, O 2.74, O 2.93", "guest_moves_Å": 2.1, "film's_largest_move_Å": 0.8}], "film's_bonds_changed_at_the_end": "none", "lasting_change_in_the_film_eV": 0.0}}}, "run_times": ["further relaxations at one charge, in r²SCAN at the searches' cutoff, in our DFT code, 3 runs (113 atoms): 1,520 to 2,010 s each on 8 vCPUs (Intel Xeon).", "a stretch of the search for hops, in r²SCAN at the searches' cutoff, in our DFT code, 6 runs (113 atoms): 1,560 to 7,671 s each on 16 vCPUs (AMD EPYC, Intel Xeon, Intel Xeon 6975P-C).", "single points in r²SCAN, with the search for lower states, in our DFT code, 6 runs (112 to 113 atoms): 65 to 925 s each on 8 vCPUs (AMD EPYC, Intel Xeon).", "single points in r²SCAN, then r²SCAN+rVV10, then PBEsol, with the search for lower states, in our DFT code, 8 runs (113 atoms): 53 to 253 s each on 8 vCPUs (AMD EPYC, Intel Xeon).", "single points in HSE06, then DD-PBE0, with the search for lower states, in our DFT code, 7 runs (113 atoms): 15 to 20 s each on one H100.", "relaxations of the film with the guest taken out, in r²SCAN at the searches' cutoff, in our DFT code, 3 runs (112 atoms): 195 to 256 s each on 4 vCPUs (AMD EPYC, Intel Xeon).", "single points in HSE06, then DD-PBE0, with the search for lower states, in our DFT code (113 atoms): 146 s on 16 vCPUs (AMD EPYC)."]}